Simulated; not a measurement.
{"formula": "Eu2Co(SO4)2(TeO3)2", "space_group": "P-1", "property": "surface energy and work function", "of": {"face": "(0 1 0)", "termination": "2 O, with O at 0.77 Å beneath it as cut"}, "method": {"name": "r²SCAN on a slab", "program": "dft", "known_error": "In our r²SCAN tests on four faces of Fe and Ni, work functions were 0.25 to 1.0 eV too low, and Fe's mean surface energy matched measurement; other magnets' are untested."}, "notes": ["The slab was started in the crystal's magnetic order, and no other was tried at the face.", "Its f electrons can settle in other orbitals than the crystal's, which isn't checked directly. In our tests that moved a metal's surface energy by about 0.1 J/m², and made an oxide's far too high.", "The surface stress is rough: in our test on one face of a metal, it went from 0.8 to 1.9 N/m with the mesh and the thickness.", "The moments are sizes, for each element's outermost atoms, however deep those lie. Each is within a sphere whose radius is about 0.4 of its atom's shortest bond, so a change in that bond at the face changes the value by that alone.", "The cut breaks 4.9 Eu–O (2.43 Å) bonds per nm², for the two new faces together.", "The slab's atoms weren't shaken in DFT, so any distortion that orders the orbitals at the face may have been missed. In our tests with a U on six faces whose ions have a choice of orbitals, shaking lowered two surface energies, by 12 and 23%.", "The slab is bare and stoichiometric. A learned potential (PET-OMat) chose its cut and starting positions, from which r²SCAN relaxed it. A reconstruction may have been missed, and no other thickness was tried.", "The values leave out spin–orbit coupling.", "The remaining notes are on the crystal's structure and ground state.", "r²SCAN can make the volume of a compound of divalent Eu 5% too small. It also binds trivalent Eu too weakly, by about 0.6 eV for each Eu atom beyond its usual error, in our test against measurement.", "r²SCAN can choose the wrong magnetic order in a metal."], "caution": "Some of these results are doubtful; see the notes after them.", "structure": {"cell": {"a": 5.306, "b": 7.796, "c": 8.137, "alpha": 66.9, "beta": 72.15, "gamma": 88.69}, "sites": [["Eu", "2i", 0.1211, 0.2548, 0.5144], ["Co", "1a", 0, 0, 0], ["Te", "2i", 0.4665, 0.7414, 0.1391], ["S", "2i", 0.186, 0.7512, 0.7611], ["O", "2i", 0.006, 0.5987, 0.7824], ["O", "2i", 0.0911, 0.7895, 0.936], ["O", "2i", 0.1775, 0.9183, 0.5924], ["O", "2i", 0.2365, 0.9359, 0.1455], ["O", "2i", 0.2631, 0.5881, 0.3861], ["O", "2i", 0.2813, 0.1639, 0.7859], ["O", "2i", 0.5407, 0.2985, 0.2609]], "relaxed_in": "r²SCAN", "starting_structure": "a calculated one from the Materials Project", "slab": {"atoms": 42, "thickness_A": 14.3, "surface_cell": {"a": 5.31, "b": 8.14, "gamma": 107.8}}}, "values": {"surface_energy_J_per_m2": 0.33, "work_function_eV": 5.34, "tensile_surface_stress_averaged_over_directions_N_per_m": 0.4, "outer_atoms_move_out_from_slab_middle_A": {"O": -0.03}, "moment_within_spheres_of_topmost_atoms_μB": {"Eu": 6.35}, "their_moment_within_spheres_in_the_crystal_μB": {"Eu": 6.35}}, "ground_state": {"method": "r²SCAN", "program": "dft", "energy_above_hull_meV_per_atom": 0, "magnetic_order": "ferromagnetic", "kind_of_order_is_decided_in_this_method": false}, "notes_on_the_results": {"notes": ["The atoms of so soft a crystal can stay where the learned potential left them, with forces under the limit, so the outer atoms' moves are unsure.", "In r²SCAN+U (U = 2.3 eV on Co) the crystal is a metal. Here it's relaxed and cut without the U, which our slabs keep only for closed shells, or for magnets with a clear gap. The slab's d or f electrons may still have settled in other orbitals than the crystal's, which isn't checked directly.", "The remaining notes are on the crystal's structure and ground state.", "The crystal's relaxation moved far from the starting structure.", "Its Eu has a moment of about 6 μB, which marks it as trivalent, or nearly so. The real trivalent ion has no moment in its ground state, since its orbital moment, which is left out here, cancels its spin. r²SCAN also puts its one empty majority-spin 4f level at or just above the Fermi level, which closes any real gap or makes it far too narrow.", "The magnetic order is undecided, since the lowest states are too close to rank with confidence.", "The ground state's Fermi level lies less than 0.1 eV above a gap of about 0.4 eV, with 1 electron between them for every 21 atoms, and less than 0.1 eV below a gap of about 0.5 eV, with 1 hole between them for every 21 atoms. r²SCAN puts europium's filled 4f states too high, which often closes a gap, and then makes its magnetic order unreliable. In that functional the crystal's electrons nearly fill whole bands, so the real one may well be a semiconductor."]}, "run_times": {"this_property": ["The learned potential PET-OMat, first guess at the structure, which DFT may not use (21 atoms): 13 s on 4 vCPUs (Intel Xeon).", "The learned potential PET-OMat, screening and relaxations of candidate slabs, 3 runs (at most 96 atoms): from 2.7 min (1 face) to 7.5 min (12 faces) on 16 vCPUs, summing to 14 min.", "r²SCAN relaxation in a fixed cell, 3 runs (spin-polarised, cell with vacuum): from 3.5 min (42 atoms, 35 k-points, 6 steps) to 13 min (84 atoms, 20 k-points, 8 steps) on 16 vCPUs (AMD EPYC), summing to 24 min.", "r²SCAN single point, 6 runs (spin-polarised): from 4.0 min (21 atoms, 770 k-points) to 9.6 min (84 atoms, 42 k-points, cell with vacuum) on 16 vCPUs (AMD EPYC), summing to 35 min.", "Together these used 19 vCPU-hours.", "These runs were for 3 cuts of its faces together."]}}